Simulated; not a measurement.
{"kind": "a ferroelectric domain wall in a random alloy", "material": "Al₀.₀₈₃In₀.₉₁₇N", "phase": "wurtzite (P6₃mc), whose non-polar parent has flat hexagonal layers. That phase is assumed, and needn't be the stable one, nor switch in practice", "condition": "on its own relaxed lattice", "wall": "180° wall on (11-20), the armchair inversion boundary", "method": "Plane-wave PAW DFT at 0 K, with no applied field and no zero-point energy, in the DFT code, whose builds are named with the runs below. The main method is r²SCAN+rVV10, on whose forces the structures were relaxed. The periodic cell has 240 sites and two walls, and is 26 Å long. It holds one random arrangement (number 1), with the guests spread evenly over the planes, and its lattice is the single domain's, relaxed in the host's shape. The wall's energy is the mean of four walls, from two cells in which the domains have changed places, so that the alloy's local preference for either domain cancels. One wall was then put at four places, 1.7 Å apart, which climbing elastic bands join, with the wall held flat, so that all the rows of atoms in one plane reverse together. A wall that moves row by row meets lower barriers. The learned potential PET-MAD proposed starts and steps. It relaxed 6 shaken copies of each single domain, 11 of each place of the wall and several starting paths for each band, and DFT tried the lowest. A copy of a single domain in which a row had reversed wasn't counted, though in a rich alloy one can be lower. The values in r²SCAN, PBEsol, LDA and HSE06 are single points on the main method's structures, stretched as each one's lattice of the pure host is, which tend to agree better than separate relaxations would. In a rich alloy the pure host's stretch leaves the other methods under stress. The DFT code's energies are on a shifted 2×2×1 k-mesh, at a cutoff of 540 eV (510 in HSE06). Its search for lower electronic states was on for each of those points, which were closed shells, without spin.", "numerical_checks": "One arrangement in a small cell is only a sample. Along one series of AlScN the wall's energy strayed from a smooth trend by up to about 20%. Barriers hold only for the cell that is named, since in AlN eight lone defects' effects on one changed by 100% of their mean size, on average, in a cell of twice the area.", "series": ["The 180° wall on (11-20), the armchair inversion boundary, in AlN alloyed with In, in arrangement 1, changing the share of its Al that is replaced", "The 180° wall on (11-20), the armchair inversion boundary, in AlN with about 92% of its Al replaced, in arrangement 1, changing the guests"], "lab_check": "No measured barrier or binding energy was found, nor any directly measured wall energy, so those are unchecked. The main method met five of six marks on walls' structure and gap, which were set beforehand. At GaN's (10-10) wall one domain's Ga layers lie 7.5 pm along c from the other's N layers, against a measured 8 ± 1 (7% less), and the wall expands by 4.7 pm, against 0 ± 4, which is the miss (1.7% of the planes' spacing; Labat et al., doi:10.1021/acsnano.5b03857). That plane is lower than (11-20), as is seen. The gap there is unchanged within 0.4%, where luminescence suggests a fall of 0.55% (arXiv:1607.04036). That met its mark only barely, so small changes of a gap shouldn't be trusted. In GaN with 31% Sc, the steps between facing columns are 2% larger for the metals, and 15% smaller for N, than those imaged in a film that its authors modelled at that share (arXiv:2312.08645).", "wall_energy_mJ_per_m2": {"r²SCAN+rVV10": 269, "r²SCAN": 252, "PBEsol": 242, "LDA": 262, "HSE06": 242}, "mean_barrier_of_the_three_steps_in_both_directions_mJ_per_m2": {"r²SCAN+rVV10": 222, "r²SCAN": 223, "PBEsol": 213, "LDA": 224, "HSE06": 229}, "agreement": "The methods agree on the sign of the wall's energy, and span 10% of the largest value. The methods agree on the sign of the mean barrier to one step of the wall, and span 7% of the largest value.", "frame": "The wall lies in the xy plane, with the domain A above it and B below, and a step moves it upwards, so that B grows. From the non-polar parent, A's cations are shifted against its anions towards +x, and B's towards −x, and at a 90° wall both towards +z as well. A row is a line of atoms along x.", "steps": [{"band": 1, "cations_in_the_rows_that_reverse": {"In": 7, "Al": 1}, "barrier_upwards_and_downwards_eV": {"r²SCAN+rVV10": [2.127, 2.083], "r²SCAN": [2.139, 2.093], "PBEsol": [2.041, 2.001], "LDA": [2.111, 2.071], "HSE06": [2.18, 2.133]}}, {"band": 2, "cations_in_the_rows_that_reverse": {"In": 8}, "barrier_upwards_and_downwards_eV": {"r²SCAN+rVV10": [1.544, 1.542], "r²SCAN": [1.555, 1.553], "PBEsol": [1.491, 1.49], "LDA": [1.556, 1.555], "HSE06": [1.609, 1.608]}}, {"band": 3, "cations_in_the_rows_that_reverse": {"In": 7, "Al": 1}, "barrier_upwards_and_downwards_eV": {"r²SCAN+rVV10": [2.01, 2.082], "r²SCAN": [2.017, 2.091], "PBEsol": [1.943, 2.005], "LDA": [2.014, 2.076], "HSE06": [2.05, 2.125]}}], "in_r²SCAN+rVV10": {"lattice_Å": {"a": 3.498, "c": 5.647}, "shift_between_the_domains_as_a_share_of_the_pure_host's": 1.161, "wall's_area_in_the_cell_Å2": 136.9, "pure_host's_wall_energy_mJ_per_m2": 299, "bonds_and_charges": {"about": "An ion's neighbours are the counter-ions within 1.27 times the mean of its three shortest bonds.", "in_a_single_domain": {"Al": {"ions_by_number_of_neighbours": {"4": 10}, "shortest_mean_longest_bond_Å": [1.911, 1.925, 1.971], "least_and_most_Bader_charge": [2.48, 2.49]}, "In": {"ions_by_number_of_neighbours": {"4": 110}, "shortest_mean_longest_bond_Å": [2.124, 2.156, 2.225], "least_and_most_Bader_charge": [1.54, 1.56]}, "N": {"least_and_most_Bader_charge": [-1.98, -1.55]}}, "within_2.9_Å_of_the_walls": {"Al": {"ions_by_number_of_neighbours": {"4": 6}, "shortest_mean_longest_bond_Å": [1.898, 1.917, 1.932], "least_and_most_Bader_charge": [2.49, 2.49]}, "In": {"ions_by_number_of_neighbours": {"4": 58}, "shortest_mean_longest_bond_Å": [2.094, 2.151, 2.233], "least_and_most_Bader_charge": [1.53, 1.57]}, "N": {"least_and_most_Bader_charge": [-1.8, -1.55]}}}}, "gap_on_the_k-mesh,_which_misses_Γ,_in_a_single_domain_and_with_the_walls_eV": {"r²SCAN+rVV10": [1.3, 1.32], "HSE06": [1.9, 1.92]}, "structure_in_r²SCAN+rVV10": {"about": "The atoms within 2.9 Å of the plane where the domains were joined, in Å.", "cell": [[11.295, 0.0, 0.0], [0.0, 12.118, 0.0], [-0.016, 3.032, 26.374]], "atoms": ["In -0.321 4.957 -2.617", "In 2.561 6.980 -2.697", "N 0.388 6.986 -2.716", "N 3.286 4.967 -2.669", "In -0.315 10.995 -2.703", "In 2.558 0.901 -2.651", "N 0.391 0.904 -2.617", "N 3.289 11.006 -2.695", "In 5.432 4.940 -2.653", "In 8.231 6.965 -2.711", "N 6.090 6.968 -2.687", "N 8.811 4.875 -2.474", "In 5.446 10.991 -2.736", "In 8.240 0.914 -2.658", "N 6.093 0.904 -2.666", "N 8.811 10.912 -2.891", "In -0.248 1.981 -0.875", "In 2.615 3.934 -0.941", "N 0.452 3.953 -0.933", "N 3.273 1.929 -0.927", "In -0.204 8.003 -0.924", "In 2.594 10.003 -0.943", "N 0.381 10.043 -0.927", "N 3.220 7.981 -0.932", "In 5.464 1.921 -0.902", "Al 8.181 3.899 -0.940", "N 6.259 3.889 -0.985", "N 8.827 2.096 -0.924", "In 5.425 7.991 -0.949", "In 8.248 9.983 -1.016", "N 6.059 10.003 -0.951", "N 8.897 7.976 -0.960", "In 0.372 11.105 0.947", "In 3.163 0.933 0.969", "N -0.204 1.047 1.094", "N 2.566 11.027 0.932", "In 0.397 4.912 0.971", "In 3.240 6.936 0.942", "N -0.242 6.929 0.939", "N 2.590 4.939 0.948", "In 6.055 11.038 0.921", "In 8.868 0.963 0.944", "N 5.363 0.917 1.006", "N 8.267 11.047 0.864", "In 6.111 4.911 0.905", "In 8.856 6.883 0.892", "N 5.448 6.928 0.919", "N 8.337 4.808 0.756", "In 0.434 7.981 2.660", "In 3.263 10.009 2.661", "N -0.257 10.002 2.662", "N 2.590 7.981 2.681", "Al 0.426 1.918 2.675", "In 3.209 3.896 2.680", "N -0.174 3.730 2.679", "N 2.352 1.909 2.706", "In 6.080 7.965 2.675", "In 8.891 9.996 2.631", "N 5.421 10.013 2.688", "N 8.233 7.946 2.663", "In 6.065 1.911 2.752", "In 8.957 3.894 2.611", "N 5.362 3.921 2.643", "N 8.185 1.910 2.709"]}, "run_times": ["r²SCAN+rVV10 relaxation of the unit cell, with starts or steps proposed by the learned potential PET-MAD, and its Berry phases (4 atoms): 26 s on 8 vCPUs (AMD EPYC).", "r²SCAN+rVV10 relaxations and elastic bands of a clean wall in the DFT code, with starts or steps proposed by the learned potential PET-MAD (60 atoms): 322 s on 8 vCPUs (AMD EPYC).", "r²SCAN+rVV10 single points, with a search for lower electronic states (60 atoms): 61 s on 8 vCPUs (AMD EPYC).", "r²SCAN+rVV10 relaxations of the alloy's two single domains, in the DFT code, with starts or steps proposed by the learned potential PET-MAD (240 atoms): 981 s on 16 vCPUs (AMD EPYC 9755).", "r²SCAN+rVV10 relaxations of the alloy with the wall at one place, in the DFT code, with starts or steps proposed by the learned potential PET-MAD, 5 runs (240 atoms): 434 to 990 s each on 16 vCPUs (AMD EPYC, Intel Xeon).", "r²SCAN+rVV10 elastic bands of one step of the wall, in the DFT code, with starts or steps proposed by the learned potential PET-MAD, 3 runs (240 atoms): 4,159 to 9,863 s each on 16 vCPUs (AMD EPYC, Intel Xeon).", "r²SCAN+rVV10 single points, with a search for lower electronic states (240 atoms): 1,089 s on 16 vCPUs (AMD EPYC).", "r²SCAN relaxation of the unit cell, with starts or steps proposed by the learned potential PET-MAD, and its Berry phases (4 atoms): 22 s on 8 vCPUs (AMD EPYC).", "r²SCAN single points, with a search for lower electronic states (240 atoms): 1,480 s on 16 vCPUs (Intel Xeon).", "PBEsol relaxation of the unit cell, with starts or steps proposed by the learned potential PET-MAD, and its Berry phases (4 atoms): 20 s on 8 vCPUs (AMD EPYC).", "PBEsol single points, with a search for lower electronic states (240 atoms): 1,131 s on 16 vCPUs (Intel Xeon).", "LDA relaxation of the unit cell, with starts or steps proposed by the learned potential PET-MAD, and its Berry phases (4 atoms): 17 s on 8 vCPUs (AMD EPYC).", "LDA single points, with a search for lower electronic states (240 atoms): 585 s on 16 vCPUs (AMD EPYC).", "HSE06 relaxation of the unit cell, with starts or steps proposed by the learned potential PET-MAD (4 atoms): 19 s on 8 vCPUs (AMD EPYC).", "HSE06 single points, with a search for lower electronic states (240 atoms): 344 s on one H100."]}